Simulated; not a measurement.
{"step": "CH3C* → CH2C* + H*", "face": "Ru(10-15)", "about": "Part of a network of reactions for the thermal atomic layer deposition of Ru on itself. The slab was cut from the crystal at rev-vdW-DF2's lattice (a = 2.711, c = 4.276 Å), and is 7.2 Å thick, with its lowest 50% of atoms held. It has narrow (0001) terraces, between steps of both close-packed sorts. In rev-vdW-DF2's tests of this slab with Cl, CO and an adatom, a finer k-mesh than the energies' moved an energy of adsorption by up to 0.01 eV (0.6%), a wider cell (where the site was the same) by 0.01 eV (0.6%), and more held layers by 0.13 eV (7.0%), where the percentages are of those energies' mean size.", "method": "Plane-wave PAW DFT in our DFT code. rev-vdW-DF2 made the structures and vibrations, from starts that learned potentials proposed, and r²SCAN+rVV10, optB88-vdW and RPBE are single points on those structures. optB88-vdW is close kin to rev-vdW-DF2, so their agreement shows little, and RPBE has no dispersion, so it binds large fragments too weakly. A star marks what is adsorbed. Each fragment is alone in its cell on a clean face, where a film that grows is crowded and rough. Energies are electronic, with no zero-point energy unless they say so. The slab is Ru80, with its lowest 40 atoms held, in a cell of 1.35 nm² by 22.5 Å, with a dipole correction. Its k-mesh is 2×2 shifted for structures and 3×3 for energies, which are extrapolated from a Gaussian smearing of 0.2 eV. Each energy had a search for lower electronic states. rev-vdW-DF2's also tested for a magnet, and the other methods have spin only where it found one. Wavenumbers are with the slab held still, so by the reduced mass the stretch of a bond to one of its atoms is too low, by up to about half where that atom is much the lighter. Reactants and products are each at their lowest found, and apart, from runs that aren't among those timed here. Atoms count as bonded within 1.22 times the sum of their covalent radii plus 0.1 Å, and hollows of different stacking aren't told apart.", "search": "The learned potential PET-MAD began 18 scans and 40 guesses with the bonds half made, and refined the lowest, which it also tried at 24 other places. Another learned potential climbed from 32 copies of the lowest tops. DFT tried 3 of the lowest paths, and a lower one may exist. Moves between sites and conformers are taken to be faster than the step. One calculator jumped between all these structures, which is the likely cause of any warning on its trajectory's energy.", "known_errors": ["Against 15 barriers of small molecules on Ru, Rh, Ir and NiAl, derived from measurements (three are those of functionals that match molecular beams, one of them RPBE), the mean absolute error was 0.41 eV (46% of the mean size) in rev-vdW-DF2, 0.50 (55%) in r²SCAN+rVV10, 0.35 (39%) in optB88-vdW and 0.16 (18%) in RPBE. On average rev-vdW-DF2 put the 7 from the gas 0.56 eV (77%) too low, the 5 splittings on the surface 0.29 eV (31%) too low and the 3 recombinations 0.28 eV (22%) too high. In rev-vdW-DF2, 29 differences between them of over 0.2 eV (0.87 on average) were 58% off, and 86% had the right sign. So rev-vdW-DF2 missed our pass mark (0.2 eV and 25%, with differences under 50% off and 85% right in sign). RPBE met it. Trends between faces are barely tested. No measured case had a halogen, a precursor or a large ligand, or was on Mo or a silicide.", "A random 162 steps were searched again on PET-MAD alone, about three times as hard and from another seed. In rev-vdW-DF2 its top was over 0.1 eV lower (about 14% of a typical barrier) in 24, and that much higher in 11. Only 10 of the lower ones were converged saddles that lead to the products, and those were at most 0.5 eV lower.", "As a test of the program alone, VASP made r²SCAN+rVV10 single points on the same structures for 1099 steps of smaller fragments without spin. Its barriers differed from our DFT code's by a mean 0.004 eV (0.6% of their mean size), and by at most 0.03."], "outcome": "The top is a saddle that was converged on DFT's forces, with a negative curvature along its mode. DFT relaxations from its two sides gave the structures before and after it. Those could stop at 0.05 eV/Å, so either may be a shelf and no true minimum.", "top_above_the_reactants_eV": {"rev-vdW-DF2": 0.46, "r²SCAN+rVV10": 0.45, "optB88-vdW": 0.46, "RPBE": 0.37, "range": "0.09 eV, 21% of their mean size (0.01 eV without RPBE)"}, "reaction_energy_eV": {"rev-vdW-DF2": -0.45, "r²SCAN+rVV10": -0.53, "optB88-vdW": -0.39, "RPBE": -0.31, "range": "0.22 eV, 52% of their mean size (0.14 eV without RPBE)", "signs": "agree"}, "rates": {"about": "By transition-state theory, at kT/h over the highest in free energy of the top and the two sides, with no tunnelling, diffusion or count of equivalent paths. Where two fragments meet, a constant is per site, and is to be multiplied by both coverages. The adsorbate's atoms vibrate harmonically on a rigid slab, with imaginary modes and those under 50 cm⁻¹ raised to that, which understates the entropy of what is loosely bound.", "°C": [200, 300, 400], "forward": {"rev-vdW-DF2_zero_point_change_to_the_top_eV": -0.1, "rev-vdW-DF2_prefactor_over_the_top_at_300_°C_per_s": "1.5e+12", "log10_rate_constant_per_s": {"rev-vdW-DF2": [8.3, 9.0, 9.5], "r²SCAN+rVV10": [8.5, 9.1, 9.6], "optB88-vdW": [8.3, 9.0, 9.5], "RPBE": [9.3, 9.8, 10.2], "range": [1.0, 0.8, 0.7], "range_without_RPBE": [0.2, 0.1, 0.1]}}, "backward": {"rev-vdW-DF2_zero_point_change_to_the_top_eV": 0.06, "rev-vdW-DF2_prefactor_over_the_top_at_300_°C_per_s": "8.3e+12", "log10_rate_constant_per_s": {"rev-vdW-DF2": [2.5, 4.4, 5.6], "r²SCAN+rVV10": [1.9, 3.8, 5.2], "optB88-vdW": [3.1, 4.9, 6.1], "RPBE": [5.0, 6.4, 7.4], "range": [3.1, 2.6, 2.2], "range_without_RPBE": [1.2, 1.1, 0.9]}}}, "in_rev-vdW-DF2": {"apart": {"CH3C*": "C to 4 Ru", "CH2C*": "C to 3 Ru; C to 2 Ru", "H*": "H to 2 Ru"}, "along_the_path": {"before": {"eV_against_the_top_on_the_structures_mesh": -0.35, "parting_C2–H4_Å": 1.1, "bonded": "C to 3 Ru"}, "top": {"eV_against_the_top_on_the_structures_mesh": 0.0, "parting_C2–H4_Å": 1.58, "bonded": "C to 3 Ru; C to 1 Ru; H to 1 Ru"}, "after": {"eV_against_the_top_on_the_structures_mesh": -0.58, "parting_C2–H4_Å": 2.72, "bonded": "C to 3 Ru; C to 1 Ru; H to 2 Ru"}}, "at_the_top": {"bonds_to_the_slab_Å": {"C1–Ru(s)": [2.0, 2.01, 2.05], "C2–Ru(s)": [2.25], "H4–Ru(s)": [1.7]}, "own_bonds_Å": {"C1–C2": 1.44, "C2–H3": 1.1, "C2–H5": 1.1}, "bader_charge_e": -0.54, "bader_charges_e": {"C1": -0.51, "C2": -0.07, "H3": 0.06, "H4": -0.07, "H5": 0.06}, "work_function_eV": {"clean": 4.87, "with_it": 4.62}, "d_band_centre_of_the_bonded_atoms_when_clean_eV": -1.39, "largest_move_of_a_slab_atom_Å": 0.18, "wavenumbers_cm-1": "902i 154 275 328 433 453 510 868 999 1044 1181 1401 1765 2975 3047", "structure_Å": "C1 0.00 0.00 0.80; C2 -0.12 -0.89 1.92; H3 -0.85 -0.65 2.70; H4 -0.77 -2.27 1.50; H5 0.79 -1.37 2.31; Ru(s) 1.18 0.09 -0.82; Ru(s) -1.24 1.29 -0.08; Ru(s) -0.94 -1.61 -0.06"}}, "run_times": ["a search for a fragment's poses with the learned potential PET-MAD (85 atoms): 172 s on 16 vCPUs (AMD EPYC).", "a search for a step's saddles with the learned potential PET-MAD (85 atoms): 635 s on 16 vCPUs (Intel Xeon).", "rev-vdW-DF2 search for a saddle and its ends in our DFT code, with the learned potential PET-MAD choosing the steps (85 atoms): 2,105 s on 16 vCPUs (Intel Xeon).", "rev-vdW-DF2 relaxation of a slab in our DFT code (80 atoms): 45 s on 16 vCPUs (AMD EPYC).", "rev-vdW-DF2 single point on a slab in our DFT code, with a search for lower electronic states, 3 runs (80 to 85 atoms): 29 to 786 s each on 16 vCPUs (AMD EPYC).", "r²SCAN+rVV10 single point on a slab in our DFT code, with a search for lower electronic states, 2 runs (80 to 85 atoms): 156 to 689 s each on 16 vCPUs (AMD EPYC, Intel Xeon).", "optB88-vdW single point on a slab in our DFT code, with a search for lower electronic states, 2 runs (80 to 85 atoms): 54 to 113 s each on 16 vCPUs (AMD EPYC).", "RPBE single point on a slab in our DFT code, with a search for lower electronic states, 2 runs (80 to 85 atoms): 37 to 141 s each on 16 vCPUs (AMD EPYC, Intel Xeon).", "searches for saddles and their ends with a learned potential, and not DFT (85 atoms): 16 s on one shared H100.", "rev-vdW-DF2 force constants of an adsorbate by finite differences in our DFT code (85 atoms): 938 s on 16 vCPUs (AMD EPYC)."]}